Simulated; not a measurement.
{"conductor": "RuAl (CsCl type)", "grain_boundary": "asymmetric 52.2° boundary (3 -4 0)/(2 -11 10) (Σ75)", "guest": "C", "series": ["One C atom in each repeat of the asymmetric 52.2° boundary (3 -4 0)/(2 -11 10) (Σ75) of RuAl (CsCl type)"], "method_of_the_energies": "Plane-wave PAW DFT in our DFT code, at 0 K, without vibrations or spin–orbit coupling. The periodic cell has 312 atoms, and two boundaries about 16 Å apart, which an inversion makes alike. r²SCAN relaxed its atoms (to 0.015 eV/Å, on a coarser mesh, and without the program's test for saddles) and its third vector. The energies are single points on a mesh of 16 k-points in the whole zone, in a single layer along the normal, with a Gaussian smearing of 0.15 eV extrapolated to none, and with the search for lower electronic states on. Those in PBEsol and RPBE are on r²SCAN's structures, scaled evenly to each method's own bulk volume. The plane waves fade out smoothly around 540 eV in r²SCAN, 510 eV in PBEsol and 510 eV in RPBE. The segregation energy is the cost of moving the guest to the boundary from the perfect crystal, so a negative one favours the boundary. In the perfect crystal the guest is taken as an added atom, and has the lowest of 2 forms that r²SCAN relaxed, in holes that a learned potential proposed. That cell is fixed, and has 144 sites and 70 k-points. Any of the host's formula units that are gained or lost count at the bulk's energy. The clean boundary has the same cutoffs and k-points.", "method_of_the_resistance": "Landauer transmission at zero bias between two semi-infinite perfect crystals, from plane-wave PAW DFT in our DFT code, in r²SCAN, PBEsol and LAK (the meta-GGA of Lebeda, Aschebrock and Kümmel), all on one structure. The junction's potential comes from a slab of 459 atoms, with about 15 Å or more of each crystal, k-points that span 38 Å or more, a Gaussian smearing of 0.1 eV and no search for lower electronic states. Each crystal's potential comes from a bulk run of its own. The plane waves fade out smoothly around 540 eV in r²SCAN, 510 eV in PBEsol and 570 eV in LAK. The conductance per area, G, is averaged over the electrons' energies at 300 K, with the atoms at rest, and is summed over 50 inequivalent k-points in r²SCAN, on a fixed mesh of 12×8. With G₁ and G₂ the perfect crystals' ballistic conductances, the specific resistance is 1/G − (1/G₁ + 1/G₂)/2, a formula that takes the arriving electrons' directions to be randomised. 1 fΩ m² is 10⁻¹⁵ Ω m². The junction is one boundary of the periodic cell, cut midway to the next on each side, and not relaxed again. The program's second, refined self-consistent run was left out.", "structure_found_by": "The clean boundary is the lowest that r²SCAN relaxed after a search on learned potentials. The learned potential PET-MAD relaxed one C atom in each of 222 of the boundary's holes, which gave 125 unlike sites that lie within 4 Å of its plane and beside a disturbed atom. This series takes that potential's three lowest, and others spread evenly over its ranks. This one was number 1 from the lowest, and r²SCAN relaxed it, with no annealing. The guests repeat with the cell.", "tests": "For three lone O and C atoms at such boundaries in Ru and Cu, finer meshes at the boundary changed the segregation energy by at most 0.025 eV (2.5%). A finer sum over k-points, with 15 Å of each crystal in place of 11, changed the added resistance by at most 3% of itself. Thicker grains weren't tested with a guest. Without one, grains about 1.7 times as thick changed the resistance by 7% in MoSi2, by 4% in Cu and by under 2% in seven other conductors. On 15 ordered grain boundaries in 11 conductors, 25 Å of each crystal in the slab changed the resistance by at most 0.5%. As a second code, SIESTA with TBtrans repeated 21 of our smaller general boundaries and faults in PBEsol, on the same structures and by the same formula. Of those, 9 had guests, and all were drawn at random. Our DFT code's whole resistance differed from SIESTA's by a median 0.9%, and by at most 19%.", "lab_check": "We found no usable measurement of what a known amount of an impurity adds to a boundary's resistance. On elemental metals' clean boundaries this method missed its lab check, as in earlier studies, since real polycrystals resisted up to several times as much. These energies haven't been compared with measurements.", "geometry": {"chosen": "At random, from the boundaries with unlike planes on the two sides that fit a small periodic cell, are turned by over 15° and lie over 10° from a symmetric one, leaving out those near Σ3 to Σ11. It stands for a general boundary, but isn't a draw from a real film's.", "lower grain": {"plane": "(3 -4 0)", "along_x": "[0 0 -1]"}, "upper grain": {"plane": "(2 -11 10)", "along_x": "[-1 -2 -2]"}, "disorientation_deg": 52.2, "that_smallest_equivalent_rotation's_axis_from_the_boundary's_normal_deg": 90, "sigma": 75, "largest_strain_of_either_grain_in_the_plane_percent": 0.0, "r²SCAN_lattice_constants_A": [2.983, 2.983, 2.983]}, "guests_per_nm2": 0.75, "segregation_energy_eV": {"r²SCAN": -1.49, "PBEsol": -1.5, "RPBE": -1.36}, "resistance": {"r²SCAN": {"specific_resistance_fOhm_m2": 1.52, "conductance_per_fOhm_m2": 0.4426, "perfect_crystal's_ballistic_conductance_per_fOhm_m2": {"lower grain": 1.36, "upper grain": 1.36}, "percent_of_channels_reflected": {"lower grain": 67.4, "upper grain": 67.5}, "percent_that_must_reflect_for_want_of_a_channel_at_the_same_wavevector_of_this_cell": {"lower grain": 4.0, "upper grain": 4.0}, "change_in_the_resistance_on_every_other_k_point_percent": -0.3}, "PBEsol": {"specific_resistance_fOhm_m2": 1.45, "conductance_per_fOhm_m2": 0.4587, "perfect_crystal's_ballistic_conductance_per_fOhm_m2": {"lower grain": 1.36, "upper grain": 1.37}, "percent_of_channels_reflected": {"lower grain": 66.3, "upper grain": 66.4}, "percent_that_must_reflect_for_want_of_a_channel_at_the_same_wavevector_of_this_cell": {"lower grain": 4.0, "upper grain": 4.0}, "change_in_the_resistance_on_every_other_k_point_percent": -0.2}, "LAK": {"specific_resistance_fOhm_m2": 1.62, "conductance_per_fOhm_m2": 0.4242, "perfect_crystal's_ballistic_conductance_per_fOhm_m2": {"lower grain": 1.35, "upper grain": 1.36}, "percent_of_channels_reflected": {"lower grain": 68.6, "upper grain": 68.8}, "percent_that_must_reflect_for_want_of_a_channel_at_the_same_wavevector_of_this_cell": {"lower grain": 4.0, "upper grain": 4.0}, "change_in_the_resistance_on_every_other_k_point_percent": 0.5}}, "its_range_across_methods_as_percent_of_their_mean": 11.3, "resistivity_that_one_such_boundary_across_a_line_every_10_nm_would_add_uOhm_cm": {"r²SCAN": 15.2, "PBEsol": 14.5, "LAK": 16.2}, "the_clean_boundary": {"r²SCAN_energy_J_m2": 1.7, "specific_resistance_fOhm_m2": {"r²SCAN": 1.34, "PBEsol": 1.28, "LAK": 1.41}}, "added_resistance": {"fOhm_m2": {"r²SCAN": 0.184, "PBEsol": 0.168, "LAK": 0.207}, "as_percent_of_the_clean": {"r²SCAN": 13.7, "PBEsol": 13.1, "LAK": 14.6}, "agreement": "Every method has the resistance rise.", "fOhm_m2_on_every_other_k_point": {"r²SCAN": 0.188, "PBEsol": 0.171, "LAK": 0.214}}, "the_boundary": {"about": "In r²SCAN, against the perfect crystal with as many atoms. An atom is disturbed if its dozen or so nearest neighbours lie, as a root mean square, over 0.26 Å from their places on either side, where one of the wrong element counts as missing. Those counts, the distances and the holes are of the host's atoms alone. A guest's neighbours reach to 1.25 times its shortest bond to another element, allowing for the atoms' sizes.", "guests": [{"height_over_the_boundary's_plane_A": 0.6, "neighbours_A": [["Ru", 2.02], ["Ru", 2.03], ["Ru", 2.04], ["Ru", 2.07], ["Al", 2.22]], "Voronoi_volume_A3": 10.0}], "the_guest_in_the_bulk": {"sort": "an added atom", "neighbours_A": [["Al", 1.93], ["Al", 1.93], ["Ru", 2.02], ["Ru", 2.02], ["Ru", 2.02], ["Ru", 2.02]], "Voronoi_volume_A3": 7.9}, "farthest_that_a_host_atom_moved_A": 0.27, "with_the_guests": {"repeat's_area_A2": 133.5, "excess_volume_A3_per_A2": 0.39, "disturbed_atoms_per_nm2": 36.0, "thickness_of_their_layer_A": 5.2, "change_in_pairs_within_2.78_A_per_nm2": {"Al–Al": 5.2, "Al–Ru": -31.5, "Ru–Ru": 10.5}, "shortest_distances_A": {"Al–Al": {"here": 2.5, "in_the_bulk": 2.98}, "Al–Ru": {"here": 2.4, "in_the_bulk": 2.58}, "Ru–Ru": {"here": 2.36, "in_the_bulk": 2.98}}, "roomiest_hole's_distance_to_its_atoms_A": {"here": 2.2, "in_the_bulk": 1.67}}, "clean": {"repeat's_area_A2": 133.5, "excess_volume_A3_per_A2": 0.36, "disturbed_atoms_per_nm2": 35.2, "thickness_of_their_layer_A": 5.2, "change_in_pairs_within_2.78_A_per_nm2": {"Al–Al": 6.7, "Al–Ru": -33.0, "Ru–Ru": 10.5}, "shortest_distances_A": {"Al–Al": {"here": 2.46, "in_the_bulk": 2.98}, "Al–Ru": {"here": 2.38, "in_the_bulk": 2.58}, "Ru–Ru": {"here": 2.37, "in_the_bulk": 2.98}}, "roomiest_hole's_distance_to_its_atoms_A": {"here": 2.21, "in_the_bulk": 1.67}}}, "structure": {"repeat_in_the_plane_A": [[8.9491, 0.0, 0.0], [-2.983, 14.9152, 0.0]], "lower_crystal": {"fills_the_heights_below_A": -0.149, "vectors_A": [[-2.983, 0.0, 0.0], [0.0, -14.9152, 0.0], [0.0, -4.1763, 0.5966]], "atoms_A": [["Ru", 4.475, 7.458, 0.0], ["Al", 2.983, 9.546, -0.298]]}, "atoms_between_A": [["Ru", 4.476, 7.454, -0.002], ["Ru", -1.492, 7.458, 0.0], ["Ru", 1.49, 7.461, 0.002], ["Al", 2.98, 5.364, 0.248], ["Al", 5.968, 5.361, 0.254], ["Al", -0.001, 5.367, 0.265], ["Ru", 1.485, 3.28, 0.603], ["Ru", 4.466, 3.282, 0.603], ["Ru", 7.461, 3.284, 0.606], ["Al", -0.016, 1.195, 0.907], ["Al", 5.971, 1.201, 0.916], ["Al", 2.978, 1.198, 0.919], ["Ru", 1.491, 14.021, 1.174], ["Ru", 4.466, 14.018, 1.181], ["Ru", -1.495, 14.019, 1.184], ["Al", 0.0, 11.927, 1.463], ["Al", 2.992, 11.93, 1.489], ["Al", 5.959, 11.934, 1.493], ["Ru", -1.492, 9.846, 1.826], ["Ru", 1.499, 9.848, 1.83], ["Ru", 4.487, 9.846, 1.831], ["Al", 3.006, 7.757, 2.088], ["Al", 5.969, 7.753, 2.091], ["Al", 0.005, 7.757, 2.092], ["Ru", 4.476, 5.646, 2.334], ["Ru", 1.51, 5.66, 2.335], ["Ru", 7.454, 5.656, 2.346], ["Al", 2.968, 3.567, 2.703], ["Al", 5.966, 3.575, 2.706], ["Al", -0.006, 3.583, 2.715], ["Ru", 1.454, 1.491, 2.995], ["Ru", 4.473, 1.5, 3.001], ["Ru", 7.443, 1.498, 3.028], ["Al", 5.927, 14.311, 3.256], ["Al", 0.001, 14.327, 3.256], ["Al", 2.966, 14.317, 3.267], ["Ru", 1.475, 12.223, 3.552], ["Ru", -1.478, 12.227, 3.555], ["Ru", 4.468, 12.23, 3.593], ["Al", 0.001, 10.147, 3.94], ["Al", 3.02, 10.16, 3.949], ["Al", 5.974, 10.159, 3.953], ["Ru", 1.536, 8.075, 4.161], ["Ru", -1.483, 8.066, 4.175], ["Ru", 4.503, 8.064, 4.199], ["Al", 0.034, 5.963, 4.34], ["Al", 5.936, 5.949, 4.383], ["Al", 3.038, 5.954, 4.391], ["Ru", 4.455, 3.854, 4.802], ["Ru", 1.485, 3.896, 4.819], ["Ru", 7.444, 3.89, 4.832], ["Al", 2.923, 1.812, 5.05], ["Al", -0.033, 1.831, 5.148], ["Al", 5.942, 1.822, 5.15], ["Ru", -1.547, 14.632, 5.299], ["Ru", 1.456, 14.659, 5.361], ["Ru", 4.423, 14.621, 5.387], ["Al", 2.869, 12.554, 5.591], ["Al", 6.05, 12.529, 5.593], ["Al", 0.014, 12.524, 5.625], ["Ru", 1.525, 10.47, 6.037], ["Ru", -1.479, 10.449, 6.077], ["Ru", 4.526, 10.505, 6.137], ["Al", 0.06, 8.377, 6.202], ["Al", 3.059, 8.397, 6.278], ["Al", 6.018, 8.364, 6.308], ["Ru", 7.513, 6.208, 6.378], ["Ru", 1.538, 6.257, 6.411], ["Ru", 4.539, 6.219, 6.535], ["Al", 5.884, 4.12, 6.906], ["Al", 2.965, 4.208, 6.921], ["Al", 0.011, 4.116, 6.935], ["Al", 2.841, 0.004, 7.222], ["Ru", 4.292, 2.117, 7.306], ["Al", 8.886, 0.047, 7.311], ["Ru", 1.485, 2.13, 7.331], ["Al", 5.868, 0.09, 7.38], ["Ru", 7.376, 2.167, 7.414], ["Ru", 4.457, 12.742, 7.568], ["Ru", -1.466, 12.864, 7.777], ["Ru", 1.436, 12.853, 7.993], ["Al", 0.06, 10.68, 8.077], ["Al", 2.981, 10.656, 8.185], ["Al", 0.091, 6.466, 8.311], ["Al", 3.042, 6.606, 8.37], ["Al", 6.172, 6.463, 8.373], ["Ru", 1.562, 8.602, 8.377], ["Al", 6.086, 10.695, 8.377], ["Ru", -1.295, 8.553, 8.412], ["Ru", 4.635, 8.61, 8.526], ["Ru", 1.241, 0.519, 9.469], ["Ru", 5.783, 13.327, 9.506], ["Al", 0.802, 14.883, 9.554], ["Ru", 3.351, 13.962, 9.564], ["Ru", 5.341, 1.898, 9.566], ["Ru", 0.265, 3.402, 9.597], ["Al", 2.789, 2.742, 9.637], ["Ru", 4.331, 4.863, 9.65], ["C", 2.306, 12.184, 9.694], ["Al", 7.784, 1.297, 9.744], ["Al", 6.762, 3.968, 9.897], ["Al", 1.591, 5.479, 10.352], ["Ru", -1.078, 6.221, 10.388], ["Ru", 2.965, 7.65, 10.568], ["Al", 0.44, 8.275, 10.628], ["Ru", 2.064, 10.405, 10.662], ["Al", 5.407, 7.041, 10.68], ["Ru", 6.904, 9.122, 10.693], ["Al", 4.484, 9.682, 10.902], ["Al", -0.384, 11.042, 11.116], ["Ru", 1.203, 13.051, 11.166], ["Ru", 6.13, 11.685, 11.168], ["Al", 3.715, 12.392, 11.398], ["Al", -1.251, 13.827, 11.448], ["Ru", 5.205, 14.569, 11.626], ["Ru", 3.184, 1.026, 11.646], ["Al", 5.663, 0.359, 11.687], ["Al", 0.714, 1.781, 11.742], ["Al", 4.679, 3.118, 11.843], ["Ru", 7.162, 2.425, 11.908], ["Ru", 2.204, 3.787, 11.985], ["Al", -0.304, 4.469, 12.164], ["Ru", 6.108, 5.183, 12.273], ["Al", 3.606, 5.87, 12.354], ["Ru", 1.076, 6.604, 12.513], ["Al", -1.437, 7.349, 12.663], ["Al", 2.538, 8.724, 12.828], ["Ru", 5.015, 8.017, 12.841], ["Ru", 0.084, 9.379, 12.894], ["Ru", 4.097, 10.754, 13.157], ["Al", 6.578, 10.056, 13.164], ["Al", 1.611, 11.452, 13.206], ["Ru", -0.855, 12.176, 13.31], ["Al", 5.612, 12.848, 13.504], ["Ru", 3.118, 13.561, 13.526], ["Al", 0.658, 14.265, 13.584], ["Ru", 1.149, 0.054, 13.688], ["Al", 7.591, 0.756, 13.881], ["Ru", 5.123, 1.459, 13.88], ["Al", 2.649, 2.125, 13.946], ["Ru", 0.174, 2.816, 14.066], ["Al", 6.63, 3.518, 14.198], ["Ru", 4.137, 4.196, 14.218], ["Al", 1.65, 4.888, 14.331], ["Ru", -0.856, 5.601, 14.477], ["Al", 5.608, 6.266, 14.611], ["Ru", 3.099, 7.0, 14.674], ["Al", 0.605, 7.714, 14.807], ["Ru", 7.07, 8.379, 14.968], ["Ru", 2.094, 9.789, 15.106], ["Al", 4.575, 9.11, 15.115], ["Al", -0.385, 10.479, 15.233], ["Ru", 6.082, 11.179, 15.372], ["Al", 3.593, 11.866, 15.436], ["Ru", 1.112, 12.557, 15.484], ["Al", -1.367, 13.27, 15.606], ["Ru", 5.091, 13.953, 15.736], ["Al", 2.615, 14.652, 15.801]], "upper_crystal": {"fills_the_heights_above_A": 15.85, "vectors_A": [[-8.9491, 0.0, 0.0], [2.983, -14.9152, 0.0], [3.9774, 1.3921, 0.1989]], "atoms_A": [["Ru", 8.084, -0.959, 15.701], ["Al", 5.598, -0.263, 15.801]]}}, "run_times": ["relaxations of the guest in the boundary's holes, on the learned potential PET-MAD (312 atoms): 1,331 s on 32 vCPUs (AMD EPYC).", "r²SCAN relaxation of the boundary with its guest, in our DFT code (312 atoms): 18 s on one H100.", "r²SCAN single points of the grains' perfect crystals, in our DFT code, 2 runs (2 atoms): 7 to 11 s each on one H200.", "r²SCAN relaxation of the clean boundary, in our DFT code (310 atoms): 16 s on one H200.", "relaxations of the guest in the perfect crystal's holes, on the learned potential PET-MAD (145 atoms): 98 s on 32 vCPUs (AMD EPYC).", "r²SCAN relaxation of the guest in the perfect crystal, in our DFT code, 2 runs (145 atoms): 13 to 14 s each on one H200.", "r²SCAN single point of the perfect supercell, in our DFT code, 2 runs (144 atoms): 10 to 57 s each on one H200.", "r²SCAN single point of the guest in the perfect crystal, in our DFT code (145 atoms): 65 s on one H200.", "PBEsol relaxation of the bulk, in our DFT code (2 atoms): 6 s on 16 vCPUs (AMD EPYC).", "PBEsol single point of the guest in the perfect crystal, in our DFT code (145 atoms): 35 s on one H200.", "PBEsol single point of the perfect supercell, in our DFT code (144 atoms): 30 s on one H200.", "RPBE relaxation of the bulk, in our DFT code (2 atoms): 6 s on 16 vCPUs (AMD EPYC).", "RPBE single point of the guest in the perfect crystal, in our DFT code (145 atoms): 37 s on one H200.", "RPBE single point of the perfect supercell, in our DFT code (144 atoms): 30 s on one H200.", "r²SCAN single point of the bicrystal with its guests, in our DFT code (312 atoms): 156 s on one H100.", "PBEsol single point of the bicrystal with its guests, in our DFT code (312 atoms): 66 s on one H100.", "PBEsol single points of the grains' perfect crystals, in our DFT code (2 atoms): 10 s on one H200.", "RPBE single point of the bicrystal with its guests, in our DFT code (312 atoms): 79 s on one H100.", "RPBE single points of the grains' perfect crystals, in our DFT code (2 atoms): 10 s on one H200.", "r²SCAN single point of the bicrystal, in our DFT code (310 atoms): 264 s on one H100.", "PBEsol single point of the bicrystal, in our DFT code (310 atoms): 63 s on one H200.", "RPBE single point of the bicrystal, in our DFT code (310 atoms): 69 s on one H200.", "r²SCAN transmission in our DFT code (459 atoms): 800 s on one H100.", "PBEsol transmission in our DFT code (459 atoms): 765 s on one H100.", "LAK transmission in our DFT code (459 atoms): 914 s on one H100.", "r²SCAN transmission in our DFT code (458 atoms): 410 s on one H200.", "PBEsol transmission in our DFT code (458 atoms): 364 s on one H200.", "LAK transmission in our DFT code (458 atoms): 441 s on one H200.", "r²SCAN relaxation of the boundary with its guests taken out again, in our DFT code (310 atoms): 27 s on one H100."]}